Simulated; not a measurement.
{"series": "a molecule that takes the H off one passivated site (at H120, a dangling bond on Si, backed by two Si and one O) in a stack of Al₂O₃ on Si(001), by the molecule", "what_changes": "the molecule", "about": "These values are gathered from the members' own records, and the series may have further members that aren't given here. A pair of members is compared in the methods that have both. The methods disagree on it if two put it in opposite orders, each by more than any stated margin, and it's otherwise too close to tell if one is within that margin. Signs are counted likewise. A percentage is null where the mean size is within the margin. Agreement between methods doesn't show that they're right.", "quantities": [{"quantity": "the barrier from the start, in eV", "methods_and_checks": [{"for": ["HF"], "about": "Plane-wave PAW DFT, with waves that fade out about a cutoff of 510 eV and end at 561, the one k-point (¼, ¼, ¼) and 0.01 eV of Gaussian smearing. A learned potential proposed each route, and r²SCAN and HSE06 each relaxed its ends and its elastic band, unless a member's note says otherwise. The other hybrids are single points on HSE06's path, and the other functionals on r²SCAN's. Each member has its own lowest route, so the partner atoms can differ, as well as what the series changes. A route has a start and an end. Each is this route's own local minimum, with the reactants or the products side by side, and their lowest form can lie well under it. A site alone was relaxed once from the clean stack's structure, with no search for lower forms. Against 10 measured activation energies of H₂'s reaction with dangling bonds and of the H's loss, with zero-point terms, HSE06 was 0.35 eV off on average (16% of their size). That missed our marks, but beat predicting no change between like cases. The others' mean misses were: HISS 0.36 eV (17%), r²SCAN 0.39 eV (18%). At the Si and Ge of a channel, its barriers counted from H₂ in the gas were on average 0.33 eV too low (21%), and its energies to free an H atom 0.48 eV too high (18%). Some of the measured barriers count from H₂ dissolved in the oxide, which could move that first error by 0.1 eV (6%) either way. Those are all in Si, SiGe, SiC or SiO₂, and no other material's, passivant's or step's energy was checked. On Al₂O₃ on Si(001): The disorder of so small a cell leaves a built-in field of about 0.7 V/nm in the film, in HSE06, which shifts its levels with depth."}, {"for": ["H₂", "H₂O"], "about": "Plane-wave PAW DFT, with waves that fade out about a cutoff of 510 eV and end at 561, the one k-point (¼, ¼, ¼) and 0.01 eV of Gaussian smearing. A learned potential proposed each route, and r²SCAN and HSE06 each relaxed its ends and its elastic band, unless a member's note says otherwise. The other hybrids are single points on HSE06's path, and the other functionals on r²SCAN's. Each member has its own lowest route, so the partner atoms can differ, as well as what the series changes. A route has a start and an end. Each is this route's own local minimum, with the reactants or the products side by side, and their lowest form can lie well under it. Against 10 measured activation energies of H₂'s reaction with dangling bonds and of the H's loss, with zero-point terms, HSE06 was 0.35 eV off on average (16% of their size). That missed our marks, but beat predicting no change between like cases. The others' mean misses were: HISS 0.36 eV (17%), r²SCAN 0.39 eV (18%). At the Si and Ge of a channel, its barriers counted from H₂ in the gas were on average 0.33 eV too low (21%), and its energies to free an H atom 0.48 eV too high (18%). Some of the measured barriers count from H₂ dissolved in the oxide, which could move that first error by 0.1 eV (6%) either way. Those are all in Si, SiGe, SiC or SiO₂, and no other material's, passivant's or step's energy was checked. On Al₂O₃ on Si(001): The disorder of so small a cell leaves a built-in field of about 0.7 V/nm in the film, in HSE06, which shifts its levels with depth."}], "members": [{"member": "HF", "note": "An H lies between its bonds at only one of HSE06's and r²SCAN's tops. So r²SCAN's zero-point terms may not suit the hybrids' barriers, and neither the hybrids' rates nor an isotope ratio is given.", "HSE06": 0.49, "HISS": 0.54, "r²SCAN": 0.46, "r²SCAN+rVV10": 0.46, "RPBE": 0.46}, {"member": "H₂", "HSE06": 2.04, "HISS": 2.24, "r²SCAN": 1.98, "r²SCAN+rVV10": 1.96, "RPBE": 1.8}, {"member": "H₂O", "note": "The two paths differ in whether Al151–O203 changes, so some of the functionals' spread may come from that.", "HSE06": 1.46, "HISS": 1.57, "r²SCAN": 1.33, "r²SCAN+rVV10": 1.32, "RPBE": 1.16}], "agreement": {"margin": 0.05, "all methods": {"on_each_member's_sign": {"agree": 3, "disagree": 0}, "on_each_pair's_order": {"agree": 3, "disagree": 0}}, "HISS against HSE06": {"on_each_member's_sign": {"agree": 3, "disagree": 0}, "on_each_pair's_order": {"agree": 3, "disagree": 0}, "mean_difference": 0.12, "mean_absolute_difference_as_percent_of_the_mean_size": 9.0, "mean_absolute_difference_in_changes_between_members_as_percent_of_their_mean_size": 9.7}, "r²SCAN against HSE06": {"on_each_member's_sign": {"agree": 3, "disagree": 0}, "on_each_pair's_order": {"agree": 3, "disagree": 0}, "mean_difference": -0.0733, "mean_absolute_difference_as_percent_of_the_mean_size": 5.5, "mean_absolute_difference_in_changes_between_members_as_percent_of_their_mean_size": 6.5}, "r²SCAN+rVV10 against HSE06": {"on_each_member's_sign": {"agree": 3, "disagree": 0}, "on_each_pair's_order": {"agree": 3, "disagree": 0}, "mean_difference": -0.0833, "mean_absolute_difference_as_percent_of_the_mean_size": 6.3, "mean_absolute_difference_in_changes_between_members_as_percent_of_their_mean_size": 7.1}, "RPBE against HSE06": {"on_each_member's_sign": {"agree": 3, "disagree": 0}, "on_each_pair's_order": {"agree": 3, "disagree": 0}, "mean_difference": -0.19, "mean_absolute_difference_as_percent_of_the_mean_size": 14.3, "mean_absolute_difference_in_changes_between_members_as_percent_of_their_mean_size": 17.4}}}, {"quantity": "the reverse barrier, in eV", "methods_and_checks": [{"for": ["HF"], "about": "Plane-wave PAW DFT, with waves that fade out about a cutoff of 510 eV and end at 561, the one k-point (¼, ¼, ¼) and 0.01 eV of Gaussian smearing. A learned potential proposed each route, and r²SCAN and HSE06 each relaxed its ends and its elastic band, unless a member's note says otherwise. The other hybrids are single points on HSE06's path, and the other functionals on r²SCAN's. Each member has its own lowest route, so the partner atoms can differ, as well as what the series changes. A route has a start and an end. Each is this route's own local minimum, with the reactants or the products side by side, and their lowest form can lie well under it. A site alone was relaxed once from the clean stack's structure, with no search for lower forms. Against 10 measured activation energies of H₂'s reaction with dangling bonds and of the H's loss, with zero-point terms, HSE06 was 0.35 eV off on average (16% of their size). That missed our marks, but beat predicting no change between like cases. The others' mean misses were: HISS 0.36 eV (17%), r²SCAN 0.39 eV (18%). At the Si and Ge of a channel, its barriers counted from H₂ in the gas were on average 0.33 eV too low (21%), and its energies to free an H atom 0.48 eV too high (18%). Some of the measured barriers count from H₂ dissolved in the oxide, which could move that first error by 0.1 eV (6%) either way. Those are all in Si, SiGe, SiC or SiO₂, and no other material's, passivant's or step's energy was checked. On Al₂O₃ on Si(001): The disorder of so small a cell leaves a built-in field of about 0.7 V/nm in the film, in HSE06, which shifts its levels with depth."}, {"for": ["H₂", "H₂O"], "about": "Plane-wave PAW DFT, with waves that fade out about a cutoff of 510 eV and end at 561, the one k-point (¼, ¼, ¼) and 0.01 eV of Gaussian smearing. A learned potential proposed each route, and r²SCAN and HSE06 each relaxed its ends and its elastic band, unless a member's note says otherwise. The other hybrids are single points on HSE06's path, and the other functionals on r²SCAN's. Each member has its own lowest route, so the partner atoms can differ, as well as what the series changes. A route has a start and an end. Each is this route's own local minimum, with the reactants or the products side by side, and their lowest form can lie well under it. Against 10 measured activation energies of H₂'s reaction with dangling bonds and of the H's loss, with zero-point terms, HSE06 was 0.35 eV off on average (16% of their size). That missed our marks, but beat predicting no change between like cases. The others' mean misses were: HISS 0.36 eV (17%), r²SCAN 0.39 eV (18%). At the Si and Ge of a channel, its barriers counted from H₂ in the gas were on average 0.33 eV too low (21%), and its energies to free an H atom 0.48 eV too high (18%). Some of the measured barriers count from H₂ dissolved in the oxide, which could move that first error by 0.1 eV (6%) either way. Those are all in Si, SiGe, SiC or SiO₂, and no other material's, passivant's or step's energy was checked. On Al₂O₃ on Si(001): The disorder of so small a cell leaves a built-in field of about 0.7 V/nm in the film, in HSE06, which shifts its levels with depth."}], "members": [{"member": "HF", "note": "An H lies between its bonds at only one of HSE06's and r²SCAN's tops. So r²SCAN's zero-point terms may not suit the hybrids' barriers, and neither the hybrids' rates nor an isotope ratio is given.", "HSE06": 1.53, "HISS": 1.62, "r²SCAN": 1.65, "r²SCAN+rVV10": 1.65, "RPBE": 1.56}, {"member": "H₂", "HSE06": 2.06, "HISS": 2.25, "r²SCAN": 1.99, "r²SCAN+rVV10": 1.97, "RPBE": 1.84}, {"member": "H₂O", "note": "The two paths differ in whether Al151–O203 changes, so some of the functionals' spread may come from that.", "HSE06": 1.69, "HISS": 1.81, "r²SCAN": 1.45, "r²SCAN+rVV10": 1.46, "RPBE": 1.38}], "agreement": {"margin": 0.05, "all methods": {"on_each_member's_sign": {"agree": 3, "disagree": 0}, "on_each_pair's_order": {"agree": 2, "disagree": 1}}, "HISS against HSE06": {"on_each_member's_sign": {"agree": 3, "disagree": 0}, "on_each_pair's_order": {"agree": 3, "disagree": 0}, "mean_difference": 0.133, "mean_absolute_difference_as_percent_of_the_mean_size": 7.6, "mean_absolute_difference_in_changes_between_members_as_percent_of_their_mean_size": 18.9}, "r²SCAN against HSE06": {"on_each_member's_sign": {"agree": 3, "disagree": 0}, "on_each_pair's_order": {"agree": 2, "disagree": 1}, "mean_difference": -0.0633, "mean_absolute_difference_as_percent_of_the_mean_size": 8.1, "mean_absolute_difference_in_changes_between_members_as_percent_of_their_mean_size": 67.9}, "r²SCAN+rVV10 against HSE06": {"on_each_member's_sign": {"agree": 3, "disagree": 0}, "on_each_pair's_order": {"agree": 2, "disagree": 1}, "mean_difference": -0.0667, "mean_absolute_difference_as_percent_of_the_mean_size": 8.3, "mean_absolute_difference_in_changes_between_members_as_percent_of_their_mean_size": 66.0}, "RPBE against HSE06": {"on_each_member's_sign": {"agree": 3, "disagree": 0}, "on_each_pair's_order": {"agree": 2, "disagree": 1}, "mean_difference": -0.167, "mean_absolute_difference_as_percent_of_the_mean_size": 10.6, "mean_absolute_difference_in_changes_between_members_as_percent_of_their_mean_size": 64.2}}}, {"quantity": "the reaction energy, in eV", "methods_and_checks": [{"for": ["HF"], "about": "Plane-wave PAW DFT, with waves that fade out about a cutoff of 510 eV and end at 561, the one k-point (¼, ¼, ¼) and 0.01 eV of Gaussian smearing. A learned potential proposed each route, and r²SCAN and HSE06 each relaxed its ends and its elastic band, unless a member's note says otherwise. The other hybrids are single points on HSE06's path, and the other functionals on r²SCAN's. Each member has its own lowest route, so the partner atoms can differ, as well as what the series changes. A route has a start and an end. Each is this route's own local minimum, with the reactants or the products side by side, and their lowest form can lie well under it. A site alone was relaxed once from the clean stack's structure, with no search for lower forms. Against 10 measured activation energies of H₂'s reaction with dangling bonds and of the H's loss, with zero-point terms, HSE06 was 0.35 eV off on average (16% of their size). That missed our marks, but beat predicting no change between like cases. The others' mean misses were: HISS 0.36 eV (17%), r²SCAN 0.39 eV (18%). At the Si and Ge of a channel, its barriers counted from H₂ in the gas were on average 0.33 eV too low (21%), and its energies to free an H atom 0.48 eV too high (18%). Some of the measured barriers count from H₂ dissolved in the oxide, which could move that first error by 0.1 eV (6%) either way. Those are all in Si, SiGe, SiC or SiO₂, and no other material's, passivant's or step's energy was checked. On Al₂O₃ on Si(001): The disorder of so small a cell leaves a built-in field of about 0.7 V/nm in the film, in HSE06, which shifts its levels with depth."}, {"for": ["H₂", "H₂O"], "about": "Plane-wave PAW DFT, with waves that fade out about a cutoff of 510 eV and end at 561, the one k-point (¼, ¼, ¼) and 0.01 eV of Gaussian smearing. A learned potential proposed each route, and r²SCAN and HSE06 each relaxed its ends and its elastic band, unless a member's note says otherwise. The other hybrids are single points on HSE06's path, and the other functionals on r²SCAN's. Each member has its own lowest route, so the partner atoms can differ, as well as what the series changes. A route has a start and an end. Each is this route's own local minimum, with the reactants or the products side by side, and their lowest form can lie well under it. Against 10 measured activation energies of H₂'s reaction with dangling bonds and of the H's loss, with zero-point terms, HSE06 was 0.35 eV off on average (16% of their size). That missed our marks, but beat predicting no change between like cases. The others' mean misses were: HISS 0.36 eV (17%), r²SCAN 0.39 eV (18%). At the Si and Ge of a channel, its barriers counted from H₂ in the gas were on average 0.33 eV too low (21%), and its energies to free an H atom 0.48 eV too high (18%). Some of the measured barriers count from H₂ dissolved in the oxide, which could move that first error by 0.1 eV (6%) either way. Those are all in Si, SiGe, SiC or SiO₂, and no other material's, passivant's or step's energy was checked. On Al₂O₃ on Si(001): The disorder of so small a cell leaves a built-in field of about 0.7 V/nm in the film, in HSE06, which shifts its levels with depth."}], "members": [{"member": "HF", "note": "An H lies between its bonds at only one of HSE06's and r²SCAN's tops. So r²SCAN's zero-point terms may not suit the hybrids' barriers, and neither the hybrids' rates nor an isotope ratio is given.", "HSE06": -1.04, "HISS": -1.08, "r²SCAN": -1.18, "r²SCAN+rVV10": -1.19, "RPBE": -1.1}, {"member": "H₂", "HSE06": -0.02, "HISS": -0.01, "r²SCAN": -0.02, "r²SCAN+rVV10": -0.01, "RPBE": -0.04}, {"member": "H₂O", "note": "The two paths differ in whether Al151–O203 changes, so some of the functionals' spread may come from that.", "HSE06": -0.23, "HISS": -0.24, "r²SCAN": -0.11, "r²SCAN+rVV10": -0.14, "RPBE": -0.22}], "agreement": {"margin": 0.05, "all methods": {"on_each_member's_sign": {"agree": 2, "disagree": 0, "too_close_to_tell": 1}, "on_each_pair's_order": {"agree": 3, "disagree": 0}}, "HISS against HSE06": {"on_each_member's_sign": {"agree": 2, "disagree": 0, "too_close_to_tell": 1}, "on_each_pair's_order": {"agree": 3, "disagree": 0}, "mean_difference": -0.0133, "mean_absolute_difference_as_percent_of_the_mean_size": 4.7, "mean_absolute_difference_in_changes_between_members_as_percent_of_their_mean_size": 4.9}, "r²SCAN against HSE06": {"on_each_member's_sign": {"agree": 2, "disagree": 0, "too_close_to_tell": 1}, "on_each_pair's_order": {"agree": 3, "disagree": 0}, "mean_difference": -0.00667, "mean_absolute_difference_as_percent_of_the_mean_size": 20.2, "mean_absolute_difference_in_changes_between_members_as_percent_of_their_mean_size": 25.5}, "r²SCAN+rVV10 against HSE06": {"on_each_member's_sign": {"agree": 2, "disagree": 0, "too_close_to_tell": 1}, "on_each_pair's_order": {"agree": 3, "disagree": 0}, "mean_difference": -0.0167, "mean_absolute_difference_as_percent_of_the_mean_size": 19.4, "mean_absolute_difference_in_changes_between_members_as_percent_of_their_mean_size": 23.5}, "RPBE against HSE06": {"on_each_member's_sign": {"agree": 2, "disagree": 0, "too_close_to_tell": 1}, "on_each_pair's_order": {"agree": 3, "disagree": 0}, "mean_difference": -0.0233, "mean_absolute_difference_as_percent_of_the_mean_size": 7.0, "mean_absolute_difference_in_changes_between_members_as_percent_of_their_mean_size": 6.9}}}, {"quantity": "the top's height over the separated reactants, with the site neutral, any molecule in the gas and any carrier at the band edge of Si, in eV", "methods_and_checks": [{"for": ["HF"], "about": "Plane-wave PAW DFT, with waves that fade out about a cutoff of 510 eV and end at 561, the one k-point (¼, ¼, ¼) and 0.01 eV of Gaussian smearing. A learned potential proposed each route, and r²SCAN and HSE06 each relaxed its ends and its elastic band, unless a member's note says otherwise. The other hybrids are single points on HSE06's path, and the other functionals on r²SCAN's. Each member has its own lowest route, so the partner atoms can differ, as well as what the series changes. A route has a start and an end. Each is this route's own local minimum, with the reactants or the products side by side, and their lowest form can lie well under it. A site alone was relaxed once from the clean stack's structure, with no search for lower forms. Against 10 measured activation energies of H₂'s reaction with dangling bonds and of the H's loss, with zero-point terms, HSE06 was 0.35 eV off on average (16% of their size). That missed our marks, but beat predicting no change between like cases. The others' mean misses were: HISS 0.36 eV (17%), r²SCAN 0.39 eV (18%). At the Si and Ge of a channel, its barriers counted from H₂ in the gas were on average 0.33 eV too low (21%), and its energies to free an H atom 0.48 eV too high (18%). Some of the measured barriers count from H₂ dissolved in the oxide, which could move that first error by 0.1 eV (6%) either way. Those are all in Si, SiGe, SiC or SiO₂, and no other material's, passivant's or step's energy was checked. On Al₂O₃ on Si(001): The disorder of so small a cell leaves a built-in field of about 0.7 V/nm in the film, in HSE06, which shifts its levels with depth."}, {"for": ["H₂", "H₂O"], "about": "Plane-wave PAW DFT, with waves that fade out about a cutoff of 510 eV and end at 561, the one k-point (¼, ¼, ¼) and 0.01 eV of Gaussian smearing. A learned potential proposed each route, and r²SCAN and HSE06 each relaxed its ends and its elastic band, unless a member's note says otherwise. The other hybrids are single points on HSE06's path, and the other functionals on r²SCAN's. Each member has its own lowest route, so the partner atoms can differ, as well as what the series changes. A route has a start and an end. Each is this route's own local minimum, with the reactants or the products side by side, and their lowest form can lie well under it. Against 10 measured activation energies of H₂'s reaction with dangling bonds and of the H's loss, with zero-point terms, HSE06 was 0.35 eV off on average (16% of their size). That missed our marks, but beat predicting no change between like cases. The others' mean misses were: HISS 0.36 eV (17%), r²SCAN 0.39 eV (18%). At the Si and Ge of a channel, its barriers counted from H₂ in the gas were on average 0.33 eV too low (21%), and its energies to free an H atom 0.48 eV too high (18%). Some of the measured barriers count from H₂ dissolved in the oxide, which could move that first error by 0.1 eV (6%) either way. Those are all in Si, SiGe, SiC or SiO₂, and no other material's, passivant's or step's energy was checked. On Al₂O₃ on Si(001): The disorder of so small a cell leaves a built-in field of about 0.7 V/nm in the film, in HSE06, which shifts its levels with depth."}], "members": [{"member": "HF", "note": "An H lies between its bonds at only one of HSE06's and r²SCAN's tops. So r²SCAN's zero-point terms may not suit the hybrids' barriers, and neither the hybrids' rates nor an isotope ratio is given.", "HSE06": 0.68, "HISS": 0.68, "r²SCAN": 0.49, "r²SCAN+rVV10": 0.33, "RPBE": 1.09}, {"member": "H₂", "HSE06": 2.29, "HISS": 2.44, "r²SCAN": 2.16, "r²SCAN+rVV10": 2.04, "RPBE": 2.38}, {"member": "H₂O", "note": "The two paths differ in whether Al151–O203 changes, so some of the functionals' spread may come from that.", "HSE06": 0.82, "HISS": 0.84, "r²SCAN": 0.5, "r²SCAN+rVV10": 0.28, "RPBE": 1.2}], "agreement": {"margin": 0.05, "all methods": {"on_each_member's_sign": {"agree": 3, "disagree": 0}, "on_each_pair's_order": {"agree": 2, "disagree": 0, "too_close_to_tell": 1}}, "HISS against HSE06": {"on_each_member's_sign": {"agree": 3, "disagree": 0}, "on_each_pair's_order": {"agree": 3, "disagree": 0}, "mean_difference": 0.0567, "mean_absolute_difference_as_percent_of_the_mean_size": 4.5, "mean_absolute_difference_in_changes_between_members_as_percent_of_their_mean_size": 9.3}, "r²SCAN against HSE06": {"on_each_member's_sign": {"agree": 3, "disagree": 0}, "on_each_pair's_order": {"agree": 2, "disagree": 0, "too_close_to_tell": 1}, "mean_difference": -0.213, "mean_absolute_difference_as_percent_of_the_mean_size": 16.9, "mean_absolute_difference_in_changes_between_members_as_percent_of_their_mean_size": 11.8}, "r²SCAN+rVV10 against HSE06": {"on_each_member's_sign": {"agree": 3, "disagree": 0}, "on_each_pair's_order": {"agree": 2, "disagree": 0, "too_close_to_tell": 1}, "mean_difference": -0.38, "mean_absolute_difference_as_percent_of_the_mean_size": 30.1, "mean_absolute_difference_in_changes_between_members_as_percent_of_their_mean_size": 18.0}, "RPBE against HSE06": {"on_each_member's_sign": {"agree": 3, "disagree": 0}, "on_each_pair's_order": {"agree": 3, "disagree": 0}, "mean_difference": 0.293, "mean_absolute_difference_as_percent_of_the_mean_size": 23.2, "mean_absolute_difference_in_changes_between_members_as_percent_of_their_mean_size": 19.9}}}]}